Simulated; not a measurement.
{"material": "I4/mcm Co₂B(101) on Im-3m Nb(100)", "family": "joints between two conductors", "design": {"substrate": "Nb", "film": "Co2B", "fit": 1}, "method": "One abrupt interface between two stoichiometric slabs in vacuum, at 0 K, with the film strained to the substrate. Indices are on the axes of each space group's standard setting. Each crystal was relaxed beforehand in r²SCAN+rVV10 in VASP. The learned potential PET-MAD ranked its faces and endings, and with D3 chose the arrangement, and but for magnetic metals and some other magnets set the film's thinning and inner displacements and each slab's far face, which DFT holds as they are. r²SCAN+rVV10 in our DFT code (PAW, 480 eV, dipole correction) relaxed up to 6 Å on each side of the interface, and the same atoms of each slab alone, for up to three pairs of endings. The values are those of the pair with the highest work of separation less the cost of its two cuts, which is the potential's less what the bare slabs gain in DFT.", "check_against_measurements": {"summary": "The works were compared with published values for 30 pairs. The 6 pairs of solid elements, whose values rest on estimated surface energies, were 0.27 J/m² off (root mean square), but the 24 of a metal on a carbide, nitride or boride, mostly measured as liquid drops and then raised by 28% (the median by which the solid metals' calculated surface energies exceed their liquids' measured surface tensions), were 1.3 J/m² too high on average, and their differences hardly beat predicting none (1.15 against 1.26 J/m²). The work functions of 41 faces, nearly all of elements, were 0.31 eV off, and 0.11 eV too low on average. Works between other compounds, and the distance, are unchecked. About a fifth of the library was added after this comparison: most of its magnets, ordered alloys and semimetals, every crystal of over 24 atoms, and those with Pr, Nd or a noble gas.", "properties": {"work of separation": {"bar": "missed, with an error in a change of 1.18 J/m², against a bar of 0.45 and 1.44 for predicting no change", "least_change_taken_as_resolved": "1.45 J/m²"}, "contact potential": {"bar": "missed, with an error in a change of 0.41 eV, against a bar of 0.30 and 0.82 for predicting no change", "least_change_taken_as_resolved": "0.45 eV"}}}, "warnings": ["Nothing tests how far the two crystals would react in time, or whether this interface could be grown. Other faces, endings or oxygen contents can give very different values."], "substrate": {"formula": "Nb", "space_group": "Im-3m", "lattice_lengths_A": [3.294, 3.294, 3.294], "face": "(100)", "cells_in_the_ending": 1, "outer_planes_before_relaxing": "Nb, Nb at 1.6 Å", "bare_work_function_eV": 3.64}, "film": {"formula": "Co2B", "space_group": "I4/mcm", "lattice_lengths_A": [4.914, 4.914, 4.244], "face": "(101)", "cells_in_the_ending": 1, "outer_planes_before_relaxing": "CoB, Co at 0.5 Å, CoB at 1.7 Å, Co at 2.1 Å", "on_the_relaxed_bare_face": "each element's outermost atom lies at a depth of 0.0 Å for Co and 0.3 Å for B", "note": "The lattice lengths are the unstrained crystal's, and the bare levels the strained film's.", "bare_work_function_eV": 4.49}, "fit": "4 cells of Co₂B(101) on 6 of Nb(100), with [10-1] along [001], in 65.1 Å² and 126 atoms; the film is strained by +1.5% and +0.6% in the plane and −1.1% along its normal", "values": {"work_of_separation_J_per_m2": 5.1, "shortest_distance_across_A": 2.22, "contact_potential_eV": 0.84}, "standard_errors": {}, "definitions": {"work_of_separation_J_per_m2": "The energy to part the interface into two relaxed slabs, with the film still strained.", "shortest_distance_across_A": "The shortest distance between an atom of the substrate and one of the film.", "contact_potential_eV": "The film's work function less the substrate's, on the bare faces that join."}, "search": ["the learned potential PET-MAD, with D3's dispersion, relaxed 32 placings, and has a work of separation of 4.84 J/m² for this one", "Co₂B ends, before relaxing and in one cell of its face, in CoB, Co at 0.5 Å, CoB at 1.7 Å, Co at 2.1 Å", "the potential has no spin, and was given Ni in place of Co", "in the search, ferromagnetic Co₂B kept its bulk's structure throughout"], "other_endings": [], "bonding": "shortest distance across 2.22 Å (B–Nb, the film's atom first); contacts within 1.17 times their covalent radii and 0.7 Å of both atoms' shortest: B–Nb 7.7 per nm² at 2.22–2.58 Å, Co–Nb 38.4 per nm² at 2.40–3.21 Å", "structure": {"cell_A": [[6.588, 0.0, 0.0], [0.0, 9.883, 0.0], [0.0, 0.0, 34.56]], "symbols": "Nb Nb Nb Nb Nb Nb Nb Nb Nb Nb Nb Nb Nb Nb Nb Nb Nb Nb Nb Nb Nb Nb Nb Nb Nb Nb Nb Nb Nb Nb Nb Nb Nb Nb Nb Nb Nb Nb Nb Nb Nb Nb Co B Co Co B Co Co B Co Co B Co Co B Co Co B Co Co B Co Co B Co Co B Co Co B Co Co B Co Co B Co Co B Co Co B Co Co B Co Co B Co Co B Co Co B Co Co B Co Co B Co Co B Co Co B Co Co B Co Co B Co Co B Co Co B Co Co B Co Co B Co", "substrate_atoms": 42, "positions_from_the_learned_potential_A": [[3.29, 9.88, 6.58], [1.65, 1.64, 8.04], [0.0, 0.0, 9.7], [1.65, 1.65, 11.36], [0.01, 0.01, 12.97], [1.68, 1.63, 14.6], [0.09, 0.02, 16.09], [3.29, 3.29, 6.58], [1.65, 4.94, 8.04], [0.0, 3.29, 9.7], [1.65, 4.94, 11.36], [0.01, 3.34, 13.04], [1.58, 5.0, 14.81], [0.01, 2.93, 16.39], [3.29, 6.58, 6.58], [1.65, 8.23, 8.04], [0.0, 6.59, 9.7], [1.65, 8.24, 11.36], [6.59, 6.54, 13.05], [1.68, 8.25, 14.56], [6.48, 6.93, 16.4], [6.58, 9.88, 6.58], [4.94, 1.64, 8.04], [3.29, 0.0, 9.7], [4.94, 1.65, 11.36], [3.3, 0.01, 12.96], [4.94, 1.61, 14.6], [3.24, 9.83, 16.47], [6.58, 3.29, 6.58], [4.94, 4.94, 8.04], [3.29, 3.29, 9.7], [4.94, 4.94, 11.36], [3.29, 3.35, 13.03], [5.02, 4.95, 14.77], [3.29, 3.24, 16.06], [6.58, 6.58, 6.58], [4.94, 8.23, 8.04], [3.29, 6.59, 9.7], [4.94, 8.24, 11.36], [3.3, 6.56, 13.02], [4.92, 8.31, 14.59], [3.41, 6.84, 16.17], [6.33, 6.38, 27.98], [4.99, 8.02, 27.73], [0.36, 8.85, 27.47], [4.92, 9.66, 26.4], [3.58, 8.02, 26.14], [5.54, 7.19, 25.88], [0.22, 8.85, 24.81], [2.18, 8.02, 24.55], [4.13, 8.85, 24.29], [5.4, 7.19, 23.22], [0.77, 8.02, 22.96], [6.02, 9.66, 22.7], [3.99, 8.85, 21.63], [5.95, 8.02, 21.37], [1.32, 8.85, 21.12], [5.88, 9.66, 20.05], [4.54, 8.02, 19.79], [6.5, 7.19, 19.53], [1.18, 8.85, 18.46], [3.13, 8.02, 18.2], [5.09, 8.85, 17.94], [6.33, 1.44, 27.98], [4.99, 3.08, 27.73], [0.36, 3.91, 27.47], [4.92, 4.72, 26.4], [3.58, 3.08, 26.14], [5.54, 2.25, 25.88], [0.22, 3.91, 24.81], [2.18, 3.08, 24.55], [4.13, 3.91, 24.29], [5.4, 2.25, 23.22], [0.77, 3.08, 22.96], [6.02, 4.72, 22.7], [3.99, 3.91, 21.63], [5.95, 3.08, 21.37], [1.32, 3.91, 21.12], [5.88, 4.72, 20.05], [4.54, 3.08, 19.79], [6.5, 2.25, 19.53], [1.18, 3.91, 18.46], [3.13, 3.08, 18.2], [5.09, 3.91, 17.94], [3.03, 8.85, 27.98], [1.7, 0.61, 27.73], [3.65, 1.44, 27.47], [1.63, 2.25, 26.4], [0.29, 0.61, 26.14], [2.24, 9.66, 25.88], [3.51, 1.44, 24.81], [5.47, 0.61, 24.55], [0.84, 1.44, 24.29], [2.11, 9.66, 23.22], [4.06, 0.61, 22.96], [2.72, 2.25, 22.7], [0.7, 1.44, 21.63], [2.65, 0.61, 21.37], [4.61, 1.44, 21.12], [2.59, 2.25, 20.05], [1.25, 0.61, 19.79], [3.2, 9.66, 19.53], [4.47, 1.44, 18.46], [6.43, 0.61, 18.2], [1.79, 1.44, 17.94], [3.03, 3.91, 27.98], [1.7, 5.55, 27.73], [3.65, 6.38, 27.47], [1.63, 7.19, 26.4], [0.29, 5.55, 26.14], [2.24, 4.72, 25.88], [3.51, 6.38, 24.81], [5.47, 5.55, 24.55], [0.84, 6.38, 24.29], [2.11, 4.72, 23.22], [4.06, 5.55, 22.96], [2.72, 7.19, 22.7], [0.7, 6.38, 21.63], [2.65, 5.55, 21.37], [4.61, 6.38, 21.12], [2.59, 7.19, 20.05], [1.25, 5.55, 19.79], [3.2, 4.72, 19.53], [4.47, 6.38, 18.46], [6.43, 5.55, 18.2], [1.79, 6.38, 17.94]], "relaxed_positions_A": [[3.29, 9.88, 6.58], [1.65, 1.64, 8.04], [0.0, 0.0, 9.7], [1.65, 1.65, 11.36], [-0.02, 0.01, 12.99], [1.62, 1.66, 14.61], [-0.02, 0.08, 16.12], [3.29, 3.29, 6.58], [1.65, 4.94, 8.04], [0.0, 3.29, 9.7], [1.65, 4.94, 11.36], [-0.03, 3.32, 13.02], [1.57, 5.0, 14.72], [-0.04, 3.11, 16.38], [3.29, 6.58, 6.58], [1.65, 8.23, 8.04], [0.0, 6.59, 9.7], [1.65, 8.24, 11.36], [6.59, 6.58, 13.05], [1.64, 8.25, 14.62], [6.51, 6.82, 16.47], [6.58, 9.88, 6.58], [4.94, 1.64, 8.04], [3.29, 0.0, 9.7], [4.94, 1.65, 11.36], [3.26, 0.0, 13.0], [4.86, 1.65, 14.62], [3.24, 9.85, 16.4], [6.58, 3.29, 6.58], [4.94, 4.94, 8.04], [3.29, 3.29, 9.7], [4.94, 4.94, 11.36], [3.26, 3.33, 13.04], [4.96, 4.93, 14.7], [3.19, 3.29, 16.22], [6.58, 6.58, 6.58], [4.94, 8.23, 8.04], [3.29, 6.59, 9.7], [4.94, 8.24, 11.36], [3.29, 6.58, 13.02], [4.91, 8.28, 14.6], [3.43, 6.73, 16.22], [6.33, 6.37, 27.94], [4.99, 8.01, 27.68], [0.36, 8.85, 27.42], [4.92, 9.65, 26.35], [3.58, 8.01, 26.09], [5.54, 7.18, 25.83], [0.22, 8.85, 24.76], [2.18, 8.01, 24.5], [4.13, 8.85, 24.24], [5.4, 7.18, 23.17], [0.77, 8.01, 22.92], [6.02, 9.65, 22.66], [4.0, 8.86, 21.55], [5.96, 8.02, 21.31], [1.32, 8.87, 21.03], [5.87, 9.65, 19.98], [4.55, 8.04, 19.68], [6.55, 7.19, 19.46], [1.26, 8.77, 18.14], [3.23, 8.01, 18.22], [5.14, 8.71, 17.77], [6.33, 1.43, 27.94], [4.99, 3.07, 27.68], [0.36, 3.9, 27.42], [4.92, 4.71, 26.35], [3.58, 3.07, 26.09], [5.54, 2.24, 25.83], [0.22, 3.9, 24.76], [2.18, 3.07, 24.5], [4.13, 3.9, 24.24], [5.4, 2.24, 23.17], [0.77, 3.07, 22.92], [6.02, 4.71, 22.66], [4.01, 3.89, 21.61], [5.96, 3.05, 21.33], [1.31, 3.89, 21.09], [5.89, 4.7, 20.07], [4.53, 3.05, 19.68], [6.47, 2.26, 19.43], [1.28, 3.88, 18.42], [3.21, 3.0, 18.42], [4.98, 4.1, 17.91], [3.04, 8.85, 27.94], [1.7, 0.6, 27.68], [3.65, 1.43, 27.42], [1.63, 2.24, 26.35], [0.29, 0.6, 26.09], [2.25, 9.65, 25.83], [3.52, 1.43, 24.76], [5.47, 0.6, 24.5], [0.84, 1.43, 24.24], [2.11, 9.65, 23.17], [4.06, 0.6, 22.92], [2.72, 2.24, 22.66], [0.7, 1.42, 21.57], [2.67, 0.59, 21.31], [4.62, 1.43, 21.03], [2.55, 2.22, 20.06], [1.24, 0.6, 19.63], [3.21, 9.7, 19.37], [4.62, 1.5, 17.96], [6.52, 0.58, 18.3], [1.78, 1.51, 17.78], [3.04, 3.9, 27.94], [1.7, 5.54, 27.68], [3.65, 6.37, 27.42], [1.63, 7.18, 26.35], [0.29, 5.54, 26.09], [2.25, 4.71, 25.83], [3.52, 6.37, 24.76], [5.47, 5.54, 24.5], [0.84, 6.37, 24.24], [2.11, 4.71, 23.17], [4.06, 5.54, 22.92], [2.72, 7.18, 22.66], [0.7, 6.39, 21.6], [2.65, 5.55, 21.35], [4.62, 6.39, 21.07], [2.6, 7.21, 20.01], [1.25, 5.53, 19.8], [3.21, 4.73, 19.56], [4.54, 6.35, 18.46], [6.52, 5.44, 18.32], [1.85, 6.22, 17.96]], "largest_force_eV_per_A": 0.058}, "run_times": ["structure search with the learned potential PET-MAD and D3 (126 atoms): 129 s on 16 vCPUs (Intel Xeon).", "r²SCAN+rVV10 relaxation of a slab in our DFT code, 3 runs (42 to 126 atoms): 26 to 3,445 s each on 16 vCPUs (AMD EPYC).", "r²SCAN+rVV10 single point of a slab in our DFT code (126 atoms): 729 s on 60 vCPUs (AMD EPYC).", "r²SCAN+rVV10 single point of a slab in our DFT code, 2 runs (42 to 84 atoms): 19 to 320 s each on 16 vCPUs (AMD EPYC)."]}